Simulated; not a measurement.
{"formula": "Sr2PdAu3Al4", "space_group": "P-4m2", "property": "Mössbauer parameters", "of": {"nucleus": "197Au"}, "method": {"name": "r²SCAN", "program": "dft", "known_error": "Those of linear gold(I) were 11 to 38% too small, and those of square-planar gold(III) up to 1.9 mm/s off, most of all where the measured one is near zero."}, "notes": ["Spin–orbit coupling is left out, which can move the gradients at and beside Au. In our tests it moved some heavy elements' by next to nothing, and Bi's in Bi₂Se₃ by over half.", "The line was fitted to shifts from −1.47 to +2.45 mm/s, so one outside that range may be further off."], "caution": "Some of these results are doubtful; see the notes after them.", "structure": {"cell": {"a": 4.484, "c": 10.405}, "sites": [["Sr", "2g", 0, 0.5, 0.2461], ["Pd", "1a", 0, 0, 0], ["Au", "1b", 0.5, 0.5, 0], ["Au", "2g", 0, 0.5, 0.632], ["Al", "1c", 0.5, 0.5, 0.5], ["Al", "1d", 0, 0, 0.5], ["Al", "2g", 0, 0.5, 0.8826]], "relaxed_in": "r²SCAN", "starting_structure": "a calculated one from the Alexandria database"}, "values": {"sites": {"Au1": {"isomer_shift_mm_per_s": null, "quadrupole_splitting_mm_per_s": 1.3, "Vzz_1e21_V_per_m2": 12.3, "asymmetry": 0, "Vzz_axis": "along c"}, "Au2": {"isomer_shift_mm_per_s": null, "quadrupole_splitting_mm_per_s": 0.16, "Vzz_1e21_V_per_m2": 1.49, "asymmetry": 0.14, "Vzz_axis": "along c (towards a neighbouring Al)"}}}, "ground_state": {"method": "r²SCAN", "program": "dft", "energy_above_hull_meV_per_atom": 16, "magnetic_order": "none"}, "notes_on_the_results": {"notes": ["The parameters are for atoms at rest. Velocities are for the γ ray of 77.3 keV. The splitting has the sign of eQVzz, for the ground level's tabulated quadrupole moment Q of +547 mb (Stone, IAEA, INDC(NDS)-0833, 2021). A site's number counts its element's sites in the structure's order.", "At Au1 the isomer shift comes out as +5.05 mm/s.", "At Au2 the isomer shift comes out as +5.55 mm/s.", "At Au2, a coarser mesh of k-points changes the quadrupole splitting by 0.01 mm/s.", "By Löwdin's projections in the DFT code, Au1's d orbitals hold 9.58 electrons, and dxy + dx²−y² − (dxz + dyz)/2 − dz² is −0.02, with z along the axis of Vzz; Au2's d orbitals hold 9.56 electrons, and dxy + dx²−y² − (dxz + dyz)/2 − dz² is −0.01, with z along the axis of Vzz. These counts move charge from anions to cations, so they compare only between sites with like neighbours, and to about 0.03 electron. A positive imbalance makes Vzz more positive, but uneven p orbitals, which aren't counted, often outweigh it.", "The isomer shift is against a source in Pt, from the density at the nucleus by a straight line that is fitted to the measured shifts of 12 sites. It misses those by nearly a fifth of their range, so the shift isn't given as a value."]}, "run_times": {"this_property": ["r²SCAN single point with electric field gradients (10 atoms, 1,960 k-points): 78 s on 4 vCPUs (Intel Xeon).", "r²SCAN single point with electric field gradients on a coarser k-mesh as a check (10 atoms, 864 k-points): 61 s on 4 vCPUs (Intel Xeon).", "r²SCAN single point (10 atoms, 432 k-points): 39 s on 4 vCPUs (AMD EPYC).", "Together these used 12 vCPU-minutes."]}}